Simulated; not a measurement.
{"formula": "ScGaO3", "space_group": "C2/c", "property": "phonon spectrum", "method": {"name": "harmonic phonons by finite displacements in r²SCAN", "program": "The DFT code for the forces and phonopy 4.13 for the interpolation, with our own scripts for the force constants and sums", "known_error": "In our tests of r²SCAN on insulators without moments, the highest optical frequency at Γ, without any longitudinal shift, was typically 1.3% from the measured one (91 crystals) and the entropy at 298 K 1.2% (62), with nine in ten within about 6 and 4%, but one soft polar mode was 30% too low."}, "notes": ["The force constants are from frozen waves at 6 distinct wavevectors, on a superlattice that is at least 10 Å across.", "The LO–TO splitting is from Born charges and ε∞ found by perturbation theory with r²SCAN.", "The optical frequencies at Γ are without the shift of the longitudinal modes.", "The sums over the modes are given whether or not the crystal survives to each temperature, and leave out anharmonicity and thermal expansion.", "An instability between the calculated wavevectors could be missed, as could a weak one to a uniform strain.", "The Debye temperature is that of a Debye spectrum with the same mean frequency, and can lie far from the usual one, which rests on the sound waves.", "The dispersion's lines are in the reciprocal axes of the conventional cell, and run from Γ up to the wave that doubles the primitive cell. A point with * is interpolated, which is least sure for the lowest branches, and can make a real mode imaginary. At ζ = 0 the longitudinal modes have their shift for that direction.", "Wavevectors q are in the reciprocal axes of the conventional cell.", "The remaining notes are on the crystal's structure and ground state.", "The gap in r²SCAN is typically 20 to 30% too narrow, by our tests."], "caution": "The crystal's structure or ground state is in some doubt; see the notes after the results.", "values": {"has_imaginary_modes": false, "highest_frequency_cm-1": 778, "optical_frequencies_at_gamma_cm-1": [91, 120, 140, 146, 157, 171, 171, 187, 190, 193, 208, 210, 223, 229, 247, 265, 277, 278, 279, 289, 304, 318, 322, 333, 339, 344, 362, 378, 379, 380, 387, 391, 402, 410, 415, 416, 422, 433, 455, 492, 513, 532, 542, 586, 595, 596, 606, 619, 621, 628, 628, 650, 688, 712, 713, 713, 746], "highest_longitudinal_frequency_at_gamma_cm-1": 775, "frequencies_at_zone_boundary_cm-1": {"q = (1/2, 1/2, 0)": [67, 91, 99, 101, 127, 142, 152, 155, 172, 183, 186, 192, 199, 204, 218, 225, 232, 239, 251, 257, 275, 289, 290, 301, 315, 323, 324, 345, 346, 365, 380, 387, 388, 392, 400, 404, 414, 419, 421, 434, 436, 459, 495, 520, 546, 556, 581, 596, 609, 620, 620, 625, 638, 646, 671, 701, 708, 724, 739, 771], "q = (1, 0, 0)": [88, 89, 125, 129, 135, 139, 155, 160, 168, 174, 175, 192, 197, 214, 220, 222, 224, 243, 251, 265, 267, 294, 300, 310, 320, 326, 329, 335, 344, 364, 364, 371, 377, 389, 399, 410, 413, 415, 417, 422, 444, 446, 517, 526, 536, 542, 579, 597, 603, 618, 621, 640, 642, 646, 681, 701, 707, 725, 736, 778], "q = (0, 0, 1/2)": [108, 108, 117, 117, 125, 125, 144, 144, 168, 168, 184, 184, 192, 192, 218, 218, 230, 230, 243, 243, 267, 267, 310, 310, 318, 318, 333, 333, 354, 354, 367, 367, 382, 382, 391, 391, 427, 427, 440, 440, 476, 476, 525, 525, 543, 543, 584, 584, 604, 604, 613, 613, 659, 659, 696, 696, 717, 717, 737, 737], "q = (1/2, 1/2, 1/2)": [112, 113, 122, 137, 140, 144, 145, 159, 171, 175, 176, 184, 190, 198, 214, 223, 226, 240, 249, 250, 254, 282, 284, 305, 319, 321, 338, 342, 349, 358, 360, 361, 374, 379, 379, 403, 409, 429, 440, 454, 466, 481, 490, 525, 547, 553, 586, 594, 601, 603, 610, 615, 664, 666, 685, 699, 716, 727, 728, 744], "q = (1, 0, 1/2)": [123, 123, 126, 126, 153, 153, 163, 163, 169, 169, 182, 182, 185, 185, 211, 211, 228, 228, 272, 272, 277, 277, 304, 304, 320, 320, 335, 335, 351, 351, 358, 358, 369, 369, 380, 380, 425, 425, 437, 437, 466, 466, 513, 513, 548, 548, 584, 584, 604, 604, 612, 612, 676, 676, 693, 693, 718, 718, 741, 741]}, "dispersion_cm-1": {"(ζ, 0, 0)": {"ζ = 0": [0, 0, 0, 91, 120, 142, 146, 157, 171, 174, 187, 190, 193, 208, 212, 223, 247, 265, 271, 277, 279, 289, 291, 304, 318, 322, 333, 339, 344, 363, 378, 379, 387, 387, 391, 402, 414, 415, 417, 422, 433, 455, 492, 532, 541, 558, 586, 595, 606, 619, 621, 628, 628, 650, 688, 702, 712, 713, 746, 761], "ζ = 1/2*": [59, 61, 110, 116, 121, 136, 150, 157, 168, 171, 176, 179, 196, 205, 226, 227, 243, 247, 268, 270, 281, 292, 298, 302, 310, 318, 336, 337, 351, 361, 374, 374, 375, 393, 397, 408, 411, 414, 420, 422, 436, 450, 499, 522, 546, 552, 582, 596, 605, 618, 621, 633, 638, 646, 688, 701, 708, 720, 741, 769], "ζ = 1": [88, 89, 125, 129, 135, 139, 155, 160, 168, 174, 175, 192, 197, 214, 220, 222, 224, 243, 251, 265, 267, 294, 300, 310, 320, 326, 329, 335, 344, 364, 364, 371, 377, 389, 399, 410, 413, 415, 417, 422, 444, 446, 517, 526, 536, 542, 579, 597, 603, 618, 621, 640, 642, 646, 681, 701, 707, 725, 736, 778]}, "(0, ζ, 0)": {"ζ = 0": [0, 0, 0, 91, 120, 140, 146, 157, 171, 171, 187, 190, 193, 208, 210, 229, 234, 247, 265, 277, 278, 279, 289, 304, 319, 322, 333, 339, 351, 362, 378, 380, 387, 391, 402, 410, 415, 416, 418, 433, 455, 492, 513, 523, 541, 552, 586, 596, 606, 617, 619, 621, 628, 644, 650, 700, 712, 713, 746, 775], "ζ = 1/2*": [67, 81, 111, 115, 127, 130, 137, 146, 179, 184, 185, 189, 204, 208, 220, 227, 229, 235, 242, 256, 278, 294, 294, 300, 317, 323, 330, 337, 340, 371, 375, 381, 387, 394, 402, 404, 411, 418, 424, 429, 443, 474, 515, 522, 544, 545, 579, 594, 614, 617, 621, 624, 632, 651, 662, 700, 708, 724, 736, 777], "ζ = 1": [88, 89, 125, 129, 135, 139, 155, 160, 168, 174, 175, 192, 197, 214, 220, 222, 224, 243, 251, 265, 267, 294, 300, 310, 320, 326, 329, 335, 344, 364, 364, 371, 377, 389, 399, 410, 413, 415, 417, 422, 444, 446, 517, 526, 536, 542, 579, 597, 603, 618, 621, 640, 642, 646, 681, 701, 707, 725, 736, 778]}, "(0, 0, ζ)": {"ζ = 0": [0, 0, 0, 91, 120, 140, 146, 157, 171, 172, 187, 190, 193, 208, 213, 223, 229, 247, 265, 277, 278, 279, 289, 304, 318, 333, 336, 339, 344, 375, 378, 379, 387, 391, 402, 407, 410, 415, 422, 433, 455, 492, 492, 532, 532, 541, 586, 595, 606, 615, 621, 628, 628, 650, 688, 705, 712, 713, 746, 758], "ζ = 1/4*": [63, 66, 101, 117, 126, 132, 136, 156, 166, 172, 175, 183, 188, 214, 218, 221, 229, 240, 241, 260, 263, 281, 293, 298, 311, 322, 338, 360, 363, 371, 376, 378, 380, 384, 387, 396, 407, 419, 438, 439, 457, 488, 506, 533, 536, 543, 579, 598, 604, 611, 612, 622, 635, 669, 683, 705, 708, 722, 735, 753], "ζ = 1/2": [108, 108, 117, 117, 125, 125, 144, 144, 168, 168, 184, 184, 192, 192, 218, 218, 230, 230, 243, 243, 267, 267, 310, 310, 318, 318, 333, 333, 354, 354, 367, 367, 382, 382, 391, 391, 427, 427, 440, 440, 476, 476, 525, 525, 543, 543, 584, 584, 604, 604, 613, 613, 659, 659, 696, 696, 717, 717, 737, 737]}}, "density_of_states": {"bin_width_cm-1": 40, "percent_of_modes": [0, 1, 4, 8, 9, 7, 6, 6, 7, 10, 7, 3, 2, 5, 3, 7, 4, 4, 4, 1]}, "mean_frequency_cm-1": 383, "mean_frequency_by_element_cm-1": {"Sc": 283, "Ga": 250, "O": 460}, "debye_temperature_of_the_mean_frequency_K": 735, "widest_gap_cm-1": 0, "zero_point_energy_meV_per_atom": 71.2, "vibrational_free_energy_meV_per_atom": {"50 K": 71, "100 K": 70, "200 K": 63, "298 K": 49, "600 K": -29, "1000 K": -188}, "vibrational_entropy_J_per_K_mol_atoms": {"50 K": 0.7, "100 K": 3.4, "200 K": 10.5, "298 K": 17.1, "600 K": 31.8, "1000 K": 43.9}, "isochoric_heat_capacity_J_per_K_mol_atoms": {"50 K": 1.9, "100 K": 6.6, "200 K": 14.2, "298 K": 18.5, "600 K": 22.9, "1000 K": 24.2}, "isochoric_specific_heat_at_298_K_J_per_g_K": 0.569, "mean_on_site_force_constant_N_per_m": {"Sc": 256, "Ga": 357, "O": 230}, "rms_displacement_along_one_axis_at_298_K_Å": {"Sc": 0.068, "Ga": 0.066, "O": 0.076}, "rms_displacement_along_one_axis_at_0_K_Å": {"Sc": 0.041, "Ga": 0.036, "O": 0.054}, "rms_displacement_by_axis_at_298_K_Å": {"Sc": {"a": 0.076, "b": 0.065, "c": 0.061}, "Ga": {"a": 0.064, "b": 0.069, "c": 0.064}, "O": {"a": 0.079, "b": 0.077, "c": 0.072}}}, "structure": {"cell": {"a": 9.752, "b": 9.09, "c": 5.386, "beta": 100.1}, "sites": [["Sc", "4e", 0, 0.0962, 0.25], ["Sc", "4e", 0, 0.7188, 0.25], ["Ga", "8f", 0.1953, 0.4077, 0.3], ["O", "8f", 0.1113, 0.0919, 0.6245], ["O", "8f", 0.1133, 0.2547, 0.1121], ["O", "8f", 0.138, 0.4244, 0.6116]], "relaxed_in": "r²SCAN", "starting_structure": "a calculated one from the Alexandria database"}, "ground_state": {"method": "r²SCAN", "program": "dft", "energy_above_hull_meV_per_atom": 7, "magnetic_order": "none"}, "notes_on_the_results": {"notes": ["The zone's boundary is listed only where a wave doubles the cell. The softest mode there has 49% of its kinetic energy on Ga, 30% on Sc and 21% on O.", "The spectrum has no gap wider than 6 cm⁻¹.", "The remaining notes are on the crystal's structure and ground state.", "The crystal lies 7 meV per atom above another structure of this formula, one from the Materials Project in space group P6_3cm."]}, "run_times": {"this_property": ["r²SCAN single point, 33 runs (20 atoms, 64 k-points): 15 to 33 s each on 4 vCPUs (AMD EPYC), summing to 15 min.", "r²SCAN single point, 106 runs (40 atoms, 32 k-points): 13 to 38 s each on 16 vCPUs, summing to 38 min.", "r²SCAN DFPT permittivity and Born charges with their ground state (20 atoms, 48 k-points, further k-points of its own for the field's response): 16 s on 16 vCPUs (AMD EPYC).", "phonopy, phonon spectrum and thermal properties from given force constants (20 atoms): 5 s on 4 vCPUs (AMD EPYC).", "phonopy, phonon density of states from given force constants (20 atoms): 3 s on 4 vCPUs (AMD EPYC).", "phonopy, phonon dispersion from given force constants (20 atoms): 2 s on 4 vCPUs (AMD EPYC).", "Together these used 11 vCPU-hours."]}}